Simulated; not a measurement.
{"formula": "I", "space_group": "Cmce", "property": "sound speeds, the Debye temperature, and rough estimates of the thermal conductivity", "method": {"name": "Christoffel's equation for sound, starting from the crystal as relaxed in rev-vdW-DF2", "program": "VASP 6.6.1", "run_in": "rev-vdW-DF2", "by_quantity": ["Debye temperature, longitudinal speed of sound, transverse speed of sound: rev-vdW-DF2, from the elastic constants"], "in_general": "The elastic constants, from strained cells in the ground state's own method, give the speeds and the Debye temperature. Cahill's model gives the conductivity of a glass, and Slack's formula a rough one for the crystal, with no scattering calculated and the anharmonicity guessed from Poisson's ratio. In our test on 51 measured crystals, with r²SCAN's elastic constants, Slack's was typically off by a factor of 2.6, either way. The ground state's own program gives the stresses. Our own scripts fit the elastic constants to them, and apply the published formulas.", "caveats": ["Its strongest bonds join up in one direction at most, so the forces between its chains, molecules, ions or lone atoms set most of its speeds. Vibrations, which are left out, would soften those forces. Cahill's model counts every atom, and so can be too high for a crystal of stiff molecules."]}, "notes": ["Its strongest bonds join up in one direction at most, so the forces between its chains, molecules, ions or lone atoms set most of its speeds. Vibrations, which are left out, would soften those forces. Cahill's model counts every atom, and so can be too high for a crystal of stiff molecules."], "structure": {"cell": {"a": 7.336, "b": 4.524, "c": 9.689}, "sites": [["I", "8f", 0, 0.1715, 0.1223]], "relaxed_in": "rev-vdW-DF2", "starting_structure": "a measured one from the Crystallography Open Database"}, "values": {"longitudinal_sound_speed_of_a_polycrystal_in_km/s": 2.3, "shear_sound_speed_of_a_polycrystal_in_km/s": 1.37, "Debye_mean_of_the_sound_speeds_in_km/s": 1.35, "highest_sound_speed_in_any_direction_in_km/s": 3.54, "lowest_sound_speed_in_any_direction_in_km/s": 0.85, "acoustic_impedance_of_a_polycrystal_in_MRayl": 12.0, "Debye_temperature_from_the_elastic_constants_in_K": 117, "least_lattice_thermal_conductivity_at_300_K_by_Cahill's_model_in_W/(m_K)": 0.24, "lattice_thermal_conductivity_at_300_K_by_Slack's_formula_in_W/(m_K)": 1.6}, "notes_on_the_results": {"notes": ["Sound, from the elastic constants by VASP's rev-vdW-DF2: in a polycrystal 2.30 km/s lengthwise and 1.37 in shear, from a bulk modulus of 14.6 GPa, a shear modulus of 9.8 GPa and a density of 5.24 g/cm³. Its acoustic impedance is 12.0 MRayl.", "The three waves' speeds in km/s are 1.87, 1.14 and 0.85 along a; 2.51, 2.23 and 1.14 along b; 3.06, 2.51 and 0.85 along c. Over all directions they range from 0.85 to 3.54.", "Debye temperature: 117 K, from a mean speed of 1.35 km/s, which is over the single crystal's directions and weights the slowest waves most.", "Cahill's model gives 0.24 W/(m K) at 300 K for the conductivity that its lattice would have as a glass, which is roughly the least that it could have.", "Slack's formula gives 1.6 W/(m K) at 300 K, for 4 atoms in the primitive cell and a Grüneisen parameter of 1.39, which is only guessed from Poisson's ratio, 0.23. No scattering of phonons was calculated."]}, "run_times": {"this_calculation": ["The learned potential PET-OMat, finite-difference Hessian to precondition DFT's relaxation, 7 runs (4 atoms): 8 to 10 s each on 4 vCPUs (AMD EPYC), summing to 64 s.", "VASP, rev-vdW-DF2 relaxation in a fixed cell for the elastic constants, 7 runs (4 atoms, 384 k-points): from 74 s (2 steps) to 3.2 min (3 steps) on 16 vCPUs, summing to 16 min.", "Together these used 4.2 vCPU-hours."]}}